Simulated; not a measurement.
{"material": "amorphous Sn₆₅In₂₁Zn₁₄ oxide", "nominal_atomic_percent": {"In": 7.62, "O": 63.7, "Sn": 23.59, "Zn": 5.08}, "how_its_cells_were_made": "The learned potential PET-MAD-S 1.6 cooled 6 melts of about 101 atoms (starting temperature 3300 to 3800 K) at 73 to 84 K/ps, with its pressure corrected to DFT's, to 45% of their starting temperature, and then to 300 K in a few ps. VASP, in r²SCAN+rVV10 without spin, then relaxed each glass's atoms and volume at 0 K. Springs kept the hot anions from pairing. So fast a quench leaves more disorder than a real glass has, and the composition may really crystallise or unmix.", "cell": "Number 3 of 6. One cell's values scatter about the glass's.", "atoms_in_the_cell": {"In": 8, "O": 65, "Sn": 24, "Zn": 5}, "structure": {"method": "A learned potential's quench, last relaxed in r²SCAN+rVV10 by our DFT code.", "cubic_cell_side_angstrom": 10.919, "positions_angstrom": {"In": [[10.59, 9.84, 7.45], [1.35, 5.66, 7.69], [1.46, 4.0, 1.86], [7.94, 2.31, 10.31], [4.74, 2.79, 4.52], [2.69, 2.48, 7.5], [4.1, 9.46, 3.44], [5.12, 10.42, 6.43]], "O": [[6.61, 4.77, 1.02], [0.0, 7.91, 3.1], [4.45, 2.52, 8.63], [10.27, 10.47, 1.73], [7.23, 3.8, 8.9], [8.58, 8.41, 4.04], [2.85, 5.26, 6.17], [5.44, 4.21, 6.42], [0.8, 9.83, 10.63], [4.02, 8.21, 7.02], [6.05, 8.05, 10.46], [5.07, 6.5, 5.18], [1.47, 4.87, 3.74], [7.51, 5.79, 3.29], [3.26, 8.51, 9.97], [1.44, 1.04, 8.54], [8.5, 2.34, 1.4], [0.77, 6.85, 9.33], [9.81, 3.89, 9.59], [10.11, 7.94, 0.61], [8.15, 3.06, 6.54], [5.79, 9.54, 4.7], [3.17, 2.98, 1.34], [3.17, 10.42, 5.34], [9.78, 3.42, 3.32], [0.46, 2.42, 0.81], [1.48, 3.69, 8.62], [6.61, 2.85, 3.41], [6.58, 9.25, 7.84], [4.34, 0.99, 3.08], [6.74, 1.18, 8.82], [5.0, 10.63, 0.5], [3.28, 5.97, 8.67], [9.21, 0.71, 3.96], [9.16, 9.23, 8.94], [10.52, 4.79, 6.8], [7.89, 5.98, 6.67], [9.83, 6.03, 4.4], [0.99, 7.18, 6.19], [8.85, 6.29, 9.11], [9.72, 0.77, 7.57], [0.12, 2.38, 5.52], [2.11, 7.39, 1.34], [5.19, 8.25, 2.12], [4.29, 10.54, 8.55], [5.91, 2.3, 0.35], [2.89, 2.41, 5.5], [2.85, 7.85, 4.23], [2.93, 0.89, 10.66], [7.75, 10.51, 10.8], [5.95, 6.77, 8.27], [7.62, 7.73, 1.39], [7.05, 10.68, 2.48], [5.49, 1.51, 6.09], [7.78, 0.07, 6.03], [1.23, 1.55, 3.04], [1.15, 5.13, 0.2], [1.6, 9.34, 7.86], [9.25, 8.39, 6.63], [4.25, 4.5, 3.29], [9.74, 1.11, 10.1], [9.42, 5.39, 1.37], [4.21, 5.76, 0.47], [2.41, 10.07, 2.26], [0.46, 9.69, 5.41]], "Sn": [[0.9, 8.89, 1.61], [10.29, 6.04, 10.56], [4.94, 1.08, 9.98], [10.37, 7.88, 5.06], [7.94, 4.03, 2.42], [9.23, 1.52, 5.81], [2.28, 8.74, 6.03], [6.21, 2.73, 7.5], [5.9, 6.64, 1.08], [10.18, 1.52, 2.32], [4.93, 8.46, 8.86], [2.8, 1.07, 1.77], [7.67, 10.14, 4.25], [4.57, 5.95, 7.07], [9.66, 10.02, 10.74], [9.1, 7.03, 2.54], [3.28, 5.88, 4.28], [2.32, 10.28, 9.44], [0.33, 2.4, 9.69], [7.89, 7.63, 7.91], [2.56, 6.59, 10.51], [8.79, 4.59, 7.87], [6.51, 9.46, 0.99], [10.79, 4.31, 4.84]], "Zn": [[1.74, 1.0, 4.85], [7.94, 10.73, 8.17], [6.11, 1.42, 2.13], [4.8, 3.92, 1.11], [6.87, 5.87, 5.05]]}}, "density": {"method": "The volume that VASP's r²SCAN+rVV10 gave after the learned potential's quench.", "known_error": "It was 4% from the measured density (root mean square) in 45 oxide glasses and dense films.", "g_per_cm3": 6.55}, "thermal_conductivity": {"method": "Calculated by the harmonic theory of Allen and Feldman, in r²SCAN+rVV10 without spin, by our plane-wave PAW DFT code. That relaxed the cell's atoms again at its volume, to 0.003 eV/Å, and found its force constants by perturbation theory, at 500 eV and Γ. They were interpolated to 4×4×4 wavevectors, with the long-ranged forces of the Born charges. A mode's diffusivity sums its couplings to the others by the heat flux, and we gave that sum's delta function a Gaussian's standard deviation of 1 meV, which is four spacings of the lower half of the modes. The modes have Bose–Einstein statistics, and the structure is frozen at every temperature. Anharmonicity, the long free paths of sound waves, any electrons' heat and a film's interfaces are left out.", "known_error": "It usually reads low, and it failed its check on films. For about 55 bulk oxide glasses at room temperature, it gave a median 0.8 of the measured value, and 0.65 to 1.1 for eight in ten. About a quarter of those were measured as diffusivities, which we multiplied by our own heat capacities. For 19 oxide and nitride films the median was 0.8 too, but that range was 0.5 to 1.6, and it predicted the changes between one laboratory's films no better than assuming none. In–Zn and In–Ga–Zn oxides read 0.45 to 0.75, and no oxide of Hf or Zr could be checked. Other temperatures are nearly unchecked, and the cold values can be much lower still, as Si₃N₄'s was at 100 K.", "cautions": ["Some of these results are doubtful; see the notes after them."], "at_300_k_w_per_m_k": 0.803, "along_x_y_and_z_at_300_k_w_per_m_k": [0.848, 0.769, 0.794], "by_temperature_w_per_m_k": {"100 K": 0.448, "150 K": 0.59, "200 K": 0.688, "250 K": 0.756, "300 K": 0.803, "400 K": 0.861, "500 K": 0.893, "600 K": 0.911}, "notes_on_the_results": {"cautions": ["In this cell, some interpolated modes away from Γ are imaginary, and are left out."]}}, "dielectric_response": {"method": "Perturbation theory in r²SCAN+rVV10 by our DFT code, on a shifted 2×2×2 mesh, with the ions' part from the harmonic modes at Γ. One soft mode can dominate that part in a cell.", "known_error": "These weren't themselves checked against measurements. In 356 oxide cells both constants were a median 2% above those of a method in VASP, whose static constant erred by about 25% against measured oxides. That one was 1.6 to 1.8 times too high for five of nine films with much La or Zr, and only 0.4 to 0.6 of the four highest measured constants, those of Nb₂O₅, SrTa₂O₆, LaLuO₃ and a bismuth borate.", "electronic_dielectric_constant": 4.35, "static_dielectric_constant": 21.8, "mean_born_charges_e": {"In": 3.34, "O": -2.09, "Sn": 4.07, "Zn": 2.27}}, "run_times": ["r²SCAN+rVV10 relaxation, perturbation theory with a field and Allen–Feldman sums in our DFT code (102 atoms): 657 s on 16 vCPUs (AMD EPYC)."]}